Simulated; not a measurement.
{"material": "amorphous SiO₂/largely crystalline HfO₂ with an oxide layer of 50% Po and 50% Th", "family": "dipole layers between amorphous silica and largely crystalline hafnia", "design": {"dopant": "Th", "codopant": "Po", "share": 50}, "added_cations_1e14_per_cm2": {"Po": 3.63, "Th": 3.63}, "method": "Learned potentials made this structure. NEP89 quenched the two films, and PET-MAD relaxed them, and then, with every mass set to 25 u, melted the middle of the stack at 5000 K, held it at 3200 K for 4.5 ps, cooled it to 1400 K in 9 ps and then to 100 K, and relaxed it. r²SCAN at 500 eV (PAW, Γ point, dipole correction) then relaxed it for up to 12 steps, towards 0.12 eV/Å. Atoms tagged 0 stayed where the potentials put them, and those tagged 2 moved as one body. The undoped stacks' and crystalline oxides' values were calculated beforehand in the DFT code, with the same PAW files. A threshold shift is the vacuum step of a blank, which is the same stack with a layer of HfO₂, less this stack's.", "check_against_measurements": "This method missed its check: for six elements, differences between mean shifts were 0.32 V off, where 0.25 was allowed and predicting no change gives 0.44. That supports a large change's direction, and not its size. The other quantities are unchecked. No measured shift was compared for Po. No measured shift was compared for Th.", "limits": "There is no silicon channel, gate metal or fixed charge, and the layer was put at the interface by hand. The potentials have no explicit long-range electrostatics. PET-MAD's energies favour large dipoles more than r²SCAN's do, so it probably exaggerates differences between layers. The slab's free faces can set its gap. The melt's height is fixed by an assumed volume for each oxide, which the added thickness mostly repeats.", "note": "This is one small glass. Its step scatters from glass to glass by 0.6 to 1.2 V, depending on the layer, so only the mean of many is a prediction. A state's shares are as the DFT code divides it among the atoms, and another division would give other shares.", "zero_of_the_shifts": "The blank only adds HfO₂ to HfO₂, which should shift nothing, yet its vacuum step lies 0.26 ± 0.05 V from that of the stack with no layer, for an unknown cause. So the zero of these shifts is unsure by about that much, and those from the blank were mostly more negative than the measured ones.", "threshold_shift_of_all_cells_V": {"mean": -0.834, "standard_error": 0.07, "cells": 127, "mean_from_the_stack_with_no_layer": -0.569}, "r2SCAN": {"vacuum_step_hafnia_less_silica_eV": -0.868, "slab_gap_eV": 3.515, "highest_filled_state_shares": {"O": 0.95, "Si": 0.0, "Hf": 0.05, "Th": 0.0, "Po": 0.0}, "lowest_empty_state_shares": {"O": 0.47, "Si": 0.03, "Hf": 0.0, "Th": 0.03, "Po": 0.46}, "threshold_shift_V": -0.75, "largest_force_left_eV_per_angstrom": 0.117, "dopants": {"Po": {"effective_coordination_number": 3.5, "oxygen_bond_angstrom": 2.07, "share_of_its_oxygens_on_Si": 0.53, "share_of_its_oxygens_on_Hf": 0.33}, "Th": {"effective_coordination_number": 5.87, "oxygen_bond_angstrom": 2.373, "share_of_its_oxygens_on_Si": 0.64, "share_of_its_oxygens_on_Hf": 0.4}}, "Si_O_Si_bridges": 37, "oxygens_on_one_Si": 22, "O_O_bonds": 0}, "structure_from_the_learned_potentials": {"cell_angstrom": [10.5, 10.5, 29.0], "elements": "O O O O Si O Si O O O O O Si O O Si Si Si O Si Si O O O Si O Si O O Si O O O Si O O O O O Si Si O O Si O O O O O Si Si O O O O O O Si Si O Si O O O Si Si O O Si O O Si O O Hf Hf O O O O O O O O O Hf Hf O Hf O Hf Hf Hf Hf O O Hf O Hf O O O O O O O O Hf Hf O Hf Hf Hf O O O Hf O O O O O O Hf O Hf O O O O O O Hf Hf O O O Hf O O O O Hf Hf Th O O Th O O Po O O Po O O Po O O O O O O O Th Th O Po", "tags": "101100001101111010111001000011101101111100010001011101000000111001010010112112121122211212111222212212111212222211222221211211111212212111122212111111111111111111111111", "positions_angstrom": [[2.798, 6.847, 10.365], [8.443, 6.073, 7.564], [5.522, 5.137, 11.888], [9.684, 6.115, 12.968], [9.724, 2.888, 8.045], [2.887, 0.908, 7.75], [4.263, 3.494, 6.718], [10.034, 6.24, 5.554], [0.665, 9.187, 9.917], [0.515, 0.714, 11.482], [4.219, 4.968, 6.051], [10.019, 6.468, 10.028], [3.301, 1.865, 9.014], [5.484, 6.765, 9.882], [4.714, 7.204, 18.58], [7.697, 0.242, 5.575], [0.461, 2.063, 10.541], [8.454, 5.959, 5.931], [5.308, 9.899, 11.672], [10.214, 3.726, 15.93], [4.443, 5.322, 13.119], [3.634, 6.554, 7.913], [2.22, 6.694, 5.748], [6.603, 9.953, 9.457], [1.938, 1.7, 6.664], [7.77, 4.581, 5.341], [6.352, 8.117, 5.835], [4.83, 7.526, 5.69], [7.662, 5.276, 10.008], [5.098, 10.034, 10.076], [2.224, 7.131, 14.678], [3.028, 2.708, 5.962], [8.895, 8.805, 8.714], [9.026, 5.633, 9.068], [8.655, 2.882, 6.858], [4.775, 4.066, 14.188], [8.046, 7.953, 14.245], [5.076, 3.506, 18.333], [1.991, 2.23, 9.954], [7.568, 0.838, 15.988], [7.491, 9.409, 8.218], [9.236, 10.458, 5.132], [0.541, 7.594, 7.649], [0.066, 9.619, 11.396], [6.641, 9.567, 5.103], [3.904, 3.24, 8.31], [10.012, 4.357, 8.68], [4.152, 8.894, 9.374], [6.643, 8.289, 7.418], [3.997, 7.252, 9.368], [6.492, 6.043, 10.912], [1.018, 8.712, 12.368], [7.672, 0.173, 7.209], [3.9, 9.05, 13.795], [0.144, 10.117, 7.416], [0.609, 8.67, 5.248], [5.844, 3.1, 6.547], [0.024, 8.908, 8.497], [0.727, 7.261, 6.049], [7.322, 1.73, 5.023], [3.736, 7.765, 14.794], [9.736, 1.941, 9.427], [9.13, 4.816, 16.492], [1.306, 0.767, 5.491], [0.179, 10.134, 5.786], [8.163, 6.589, 13.391], [0.671, 2.4, 7.464], [10.3, 2.25, 16.665], [3.73, 6.478, 6.315], [7.495, 7.1, 5.289], [4.391, 1.005, 9.84], [7.357, 3.101, 5.929], [0.363, 8.845, 16.479], [4.944, 1.854, 20.254], [7.385, 7.124, 23.549], [3.644, 1.898, 18.431], [3.947, 1.58, 13.402], [8.532, 1.874, 23.977], [10.051, 0.156, 18.308], [8.859, 3.626, 22.164], [10.318, 8.863, 20.342], [2.139, 0.33, 17.776], [3.282, 5.371, 23.974], [0.885, 3.622, 21.971], [0.846, 8.874, 23.929], [1.007, 0.058, 19.796], [0.61, 0.332, 16.335], [8.534, 8.872, 23.977], [1.243, 3.663, 19.898], [6.133, 3.626, 21.964], [6.207, 0.113, 19.805], [6.347, 3.58, 19.885], [3.798, 5.275, 18.464], [7.385, 3.624, 23.55], [3.288, 8.878, 23.973], [6.092, 8.876, 23.918], [4.724, 8.876, 22.444], [7.477, 5.402, 20.145], [9.976, 8.875, 22.455], [3.287, 1.875, 23.973], [7.677, 3.647, 18.276], [3.604, 3.624, 22.156], [6.61, 10.439, 15.053], [10.177, 3.691, 18.686], [2.24, 8.844, 19.58], [3.608, 7.125, 22.164], [7.455, 6.736, 17.937], [4.724, 1.876, 22.443], [7.388, 0.123, 23.55], [0.843, 1.876, 23.932], [9.976, 1.875, 22.456], [2.138, 3.623, 23.554], [9.008, 1.979, 18.662], [2.241, 5.491, 19.994], [8.857, 7.128, 22.159], [6.087, 5.375, 23.921], [2.138, 7.124, 23.554], [6.134, 7.123, 21.962], [0.886, 7.127, 21.97], [10.206, 5.501, 20.357], [3.607, 0.127, 22.157], [4.978, 5.288, 20.232], [5.044, 8.937, 20.347], [2.142, 0.124, 23.555], [7.48, 0.562, 17.654], [1.001, 7.145, 19.831], [3.928, 2.166, 16.329], [10.21, 1.772, 20.316], [7.36, 2.417, 15.741], [0.84, 5.379, 23.922], [3.937, 8.396, 16.252], [8.53, 5.377, 23.973], [4.721, 5.374, 22.446], [6.3, 7.141, 19.799], [6.092, 1.877, 23.917], [7.504, 1.768, 20.015], [4.674, 5.384, 16.654], [8.897, 5.338, 18.705], [7.426, 8.939, 19.45], [8.86, 0.124, 22.164], [0.886, 0.123, 21.974], [6.135, 0.124, 21.964], [3.706, 8.873, 18.173], [9.972, 5.378, 22.449], [7.228, 9.787, 13.012], [4.716, 6.682, 14.027], [1.694, 0.585, 14.615], [1.104, 6.376, 11.676], [7.291, 6.995, 11.991], [10.09, 7.021, 18.28], [3.075, 2.925, 14.729], [9.986, 3.287, 14.353], [0.1, 3.305, 11.555], [2.779, 10.458, 12.939], [2.896, 5.198, 12.678], [8.134, 1.505, 12.835], [8.776, 3.393, 12.763], [2.531, 3.641, 18.298], [1.18, 4.474, 15.933], [4.782, 0.078, 18.318], [9.019, 9.47, 11.712], [9.046, 0.085, 15.769], [2.198, 6.802, 17.767], [2.23, 1.77, 19.953], [6.528, 4.463, 16.137], [8.673, 8.79, 17.558], [7.489, 5.264, 14.112], [0.894, 6.692, 16.197]]}, "structure_after_r2SCAN": {"cell_angstrom": [10.5, 10.5, 29.0], "elements": "O O O O Si O Si O O O O O Si O O Si Si Si O Si Si O O O Si O Si O O Si O O O Si O O O O O Si Si O O Si O O O O O Si Si O O O O O O Si Si O Si O O O Si Si O O Si O O Si O O Hf Hf O O O O O O O O O Hf Hf O Hf O Hf Hf Hf Hf O O Hf O Hf O O O O O O O O Hf Hf O Hf Hf Hf O O O Hf O O O O O O Hf O Hf O O O O O O Hf Hf O O O Hf O O O O Hf Hf Th O O Th O O Po O O Po O O Po O O O O O O O Th Th O Po", "tags": "101100001101111010111001000011101101111100010001011101000000111001010010112112121122211212111222212212111212222211222221211211111212212111122212111111111111111111111111", "positions_angstrom": [[2.902, 6.98, 10.403], [8.443, 6.073, 7.564], [5.585, 4.976, 11.567], [9.751, 6.097, 12.949], [9.724, 2.888, 8.045], [2.887, 0.908, 7.75], [4.263, 3.494, 6.718], [10.034, 6.24, 5.554], [0.745, 9.207, 9.864], [0.455, 0.665, 11.438], [4.219, 4.968, 6.051], [10.076, 6.492, 9.993], [3.288, 1.874, 9.003], [5.555, 6.892, 9.828], [4.688, 6.836, 18.055], [7.697, 0.242, 5.575], [0.417, 1.997, 10.479], [8.454, 5.959, 5.931], [5.155, 9.765, 11.514], [10.291, 3.4, 15.46], [4.475, 5.055, 12.77], [3.634, 6.554, 7.913], [2.22, 6.694, 5.748], [6.631, 9.96, 9.473], [1.938, 1.7, 6.664], [7.77, 4.581, 5.341], [6.352, 8.117, 5.835], [4.83, 7.526, 5.69], [7.714, 5.292, 9.94], [5.072, 10.036, 9.93], [2.204, 6.854, 14.152], [3.028, 2.708, 5.962], [8.895, 8.81, 8.725], [9.078, 5.656, 9.043], [8.655, 2.882, 6.858], [4.871, 3.784, 13.76], [8.026, 7.709, 14.318], [5.109, 3.258, 17.761], [1.973, 2.173, 9.948], [7.584, 0.684, 15.446], [7.491, 9.409, 8.218], [9.236, 10.458, 5.132], [0.541, 7.594, 7.649], [0.111, 9.556, 11.346], [6.641, 9.567, 5.103], [3.904, 3.24, 8.31], [10.012, 4.357, 8.68], [4.165, 8.942, 9.139], [6.643, 8.289, 7.418], [4.037, 7.308, 9.319], [6.533, 6.041, 10.791], [1.08, 8.658, 12.289], [7.672, 0.173, 7.209], [3.929, 8.84, 13.531], [0.144, 10.117, 7.416], [0.609, 8.67, 5.248], [5.844, 3.1, 6.547], [0.024, 8.908, 8.497], [0.727, 7.261, 6.049], [7.322, 1.73, 5.023], [3.709, 7.481, 14.393], [9.702, 1.868, 9.353], [9.262, 4.544, 15.994], [1.306, 0.767, 5.491], [0.179, 10.134, 5.786], [8.199, 6.434, 13.316], [0.671, 2.4, 7.464], [10.376, 1.936, 16.207], [3.73, 6.478, 6.315], [7.495, 7.1, 5.289], [4.417, 1.027, 9.787], [7.357, 3.101, 5.929], [0.259, 8.521, 15.766], [4.987, 1.547, 19.652], [7.408, 6.797, 22.955], [3.695, 1.569, 17.886], [4.055, 1.394, 12.964], [8.555, 1.547, 23.383], [10.04, -0.206, 17.699], [8.882, 3.298, 21.57], [10.33, 8.533, 19.769], [2.161, -0.064, 17.241], [3.305, 5.043, 23.38], [0.908, 3.294, 21.377], [0.869, 8.546, 23.335], [0.995, -0.301, 19.205], [0.626, -0.004, 15.799], [8.557, 8.545, 23.383], [1.277, 3.277, 19.331], [6.156, 3.299, 21.37], [6.282, -0.198, 19.217], [6.38, 3.264, 19.317], [3.726, 4.958, 17.95], [7.408, 3.297, 22.956], [3.311, 8.55, 23.379], [6.115, 8.548, 23.324], [4.747, 8.549, 21.85], [7.487, 5.091, 19.558], [9.999, 8.547, 21.861], [3.31, 1.547, 23.379], [7.702, 3.313, 17.699], [3.627, 3.297, 21.562], [6.536, 10.22, 14.68], [10.184, 3.386, 18.172], [2.249, 8.496, 19.076], [3.631, 6.798, 21.57], [7.35, 6.29, 17.262], [4.747, 1.549, 21.849], [7.411, -0.204, 22.956], [0.866, 1.548, 23.338], [9.998, 1.548, 21.862], [2.16, 3.296, 22.96], [9.049, 1.646, 18.098], [2.214, 5.132, 19.453], [8.88, 6.8, 21.565], [6.11, 5.048, 23.327], [2.16, 6.797, 22.96], [6.157, 6.796, 21.368], [0.91, 6.8, 21.376], [10.172, 5.248, 19.757], [3.63, -0.2, 21.563], [4.99, 4.952, 19.678], [5.047, 8.632, 19.724], [2.165, -0.204, 22.961], [7.535, 0.377, 17.076], [0.953, 6.822, 19.239], [4.054, 1.826, 15.828], [10.257, 1.428, 19.725], [7.393, 2.243, 15.097], [0.863, 5.051, 23.328], [3.894, 8.013, 15.875], [8.553, 5.05, 23.379], [4.744, 5.046, 21.852], [6.306, 6.797, 19.198], [6.114, 1.55, 23.323], [7.548, 1.448, 19.468], [4.419, 5.028, 16.072], [8.912, 5.024, 18.118], [7.373, 8.589, 18.68], [8.883, -0.203, 21.57], [0.909, -0.204, 21.38], [6.158, -0.204, 21.37], [3.763, 8.593, 17.773], [9.994, 5.05, 21.855], [7.22, 9.579, 12.709], [4.727, 6.437, 13.634], [1.841, 0.42, 14.207], [1.18, 6.319, 11.655], [7.298, 6.955, 11.951], [9.992, 6.771, 17.638], [3.166, 2.648, 14.3], [9.958, 2.897, 13.935], [-0.049, 3.258, 11.394], [2.96, 10.233, 12.536], [2.939, 4.87, 12.325], [7.992, 1.229, 12.364], [8.608, 3.106, 12.515], [2.54, 3.272, 17.729], [1.232, 4.173, 15.361], [4.854, -0.214, 17.749], [9.088, 9.236, 11.604], [9.028, -0.083, 15.083], [2.075, 6.432, 17.267], [2.267, 1.406, 19.383], [6.4, 4.222, 15.752], [8.525, 8.417, 16.687], [7.493, 5.063, 13.831], [0.829, 6.355, 15.676]]}, "run_times": ["melt and quench of 2 cells with the learned potential PET-MAD, 64 runs (168 atoms): 4,283 to 6,099 s each on 4 vCPUs (AMD EPYC).", "r²SCAN relaxation, 128 runs (168 atoms): 510 to 3,477 s each on 16 vCPUs (AMD EPYC, Intel Xeon).", "HSE06 single point, 4 runs (168 atoms): 760 to 1,526 s each on 16 vCPUs (AMD EPYC, Intel Xeon)."]}